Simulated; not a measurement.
{"material": "amorphous Hf₉₁Ta₉ oxide", "family": "amorphous high-κ oxides", "design": {"base": "Hf", "second": "Ta", "second_percent": 9, "third": null, "third_percent": 0, "fourth": null, "fourth_percent": 0, "nitrogen": 0}, "nominal_atomic_percent": {"Hf": 29.89, "O": 67.16, "Ta": 2.96}, "method": "One cell of this glass, which learned potentials quenched from the melt and DFT then relaxed. One cell's values scatter about the glass's. Springs kept the hot anions from pairing. So fast a quench leaves more disorder than a real glass has, and the composition may really crystallise or unmix. VASP then calculated the cells in r²SCAN+rVV10 at one k-point, without spin. A cell counts as relaxed if no force is over 0.15 eV/Å. A learned potential proposes how the ions follow a strain or a field, and directions in which it slides are pinned. That can leave one cell's modulus a fifth too high. The moduli are Voigt's averages, an upper bound. Neighbours are counted within 1.32 times the cation's usual distance to its three nearest anions, and their means are over the cations. The mean bond length averages each kind of bond's median. The formation energy is from the elements' crystals and molecules, whose runs had their own cutoff and k-meshes, with no correction. The electrons' responses are plain r²SCAN's. The spectrum is of independent electrons on a finer mesh, with the empty bands raised by HSE06's shift. Tauc's line is fitted where α is 30,000 to 200,000 per cm, and no gap is given where it ends well below the cells' lowest transitions. The index is at 633 nm, from ε∞ in a finite field, with that spectrum's dispersion.", "check_against_measurements": {"summary": "Against measurements on dense films and bulk glasses of oxides and oxynitrides, this method's mean error, and its root-mean-square error in a change, were: density 1% low and 5% (45 cases); Young's modulus 18% low and 21% (29 cases); index 1% high and 3% (34 cases); dielectric constant κ 3% low and 37% (76 cases); Tauc gap 13% low and 23% (31 cases, and 1 with no value). Over amorphous materials of all sorts, they were 1% high and 2% for 50 bond lengths, and 1% high and 13% for 53 coordination numbers. No formation energy or thermal conductivity was compared.", "properties": {"density": {"bar": "met", "least_change_taken_as_resolved": "12%"}, "Young's modulus": {"bar": "missed, with an error in a change of 21% (23% among films), against a bar of 11% and 64% for predicting no change", "least_change_taken_as_resolved": "26%"}, "refractive index": {"bar": "missed, with an error in a change of 4.1% among films, against a bar of 3.5% and 19% for predicting no change", "least_change_taken_as_resolved": "7%"}, "dielectric constant κ": {"bar": "missed, with an error in a change of 37% (45% among films), against a bar of 15% and 90% for predicting no change", "least_change_taken_as_resolved": "57%"}, "Tauc gap": {"bar": "missed, with an error in a change of 23%, against a bar of 9% and 39% for predicting no change", "least_change_taken_as_resolved": "26%"}, "mean bond length": {"bar": "missed, with an error in a change of 2.7% among films, against a bar of 2% and 22% for predicting no change", "least_change_taken_as_resolved": "4%"}, "mean coordination number": {"bar": "missed, with an error in a change of 13% (15% among films), against a bar of 10% and 69% for predicting no change", "least_change_taken_as_resolved": "17%"}}}, "atoms_in_the_cell": {"Hf": 29, "O": 68, "Ta": 4}, "density_g_per_cm3": 9.151, "youngs_modulus_gpa": 150.388, "mean_coordination": 6.364, "mean_bond_length_angstrom": 2.098, "formation_energy_ev_per_atom": -3.625, "bulk_modulus_gpa": 134.461, "shear_modulus_gpa": 57.243, "failures": [], "structure_from_the_learned_potential": {"cubic_cell_side_angstrom": 10.851, "positions_angstrom": {"Hf": [[6.87, 6.63, 5.35], [4.43, 4.801, 4.376], [7.912, 9.499, 6.427], [1.108, 6.579, 5.436], [9.697, 3.754, 5.64], [6.818, 3.666, 8.79], [8.804, 2.426, 0.879], [8.495, 8.776, 10.164], [9.459, 8.456, 3.071], [3.587, 10.693, 1.649], [1.31, 9.453, 4.157], [0.522, 0.449, 10.193], [3.978, 5.15, 7.463], [3.701, 2.611, 9.69], [2.66, 2.787, 2.185], [2.686, 10.277, 7.054], [7.955, 5.524, 2.431], [0.396, 3.405, 8.842], [9.025, 0.774, 4.367], [0.243, 8.429, 8.39], [8.983, 6.0, 7.773], [6.814, 10.386, 1.501], [5.29, 4.469, 1.189], [10.786, 5.059, 0.972], [1.419, 8.436, 0.572], [5.464, 10.024, 4.406], [2.477, 5.781, 10.077], [5.324, 1.56, 6.736], [8.384, 0.892, 8.476]], "O": [[2.985, 1.703, 6.837], [2.287, 7.406, 3.824], [9.622, 6.623, 1.776], [10.167, 1.018, 0.777], [6.671, 5.872, 1.026], [3.986, 9.315, 8.386], [6.199, 8.655, 5.702], [9.519, 7.27, 9.292], [5.172, 10.348, 0.246], [6.862, 3.154, 1.772], [1.845, 8.642, 6.227], [10.842, 5.089, 4.821], [3.695, 1.707, 0.71], [7.331, 5.513, 8.714], [7.655, 10.731, 10.329], [6.615, 8.472, 9.503], [3.474, 9.61, 3.637], [10.622, 9.292, 10.382], [1.71, 7.698, 9.478], [8.285, 9.01, 1.377], [4.604, 3.326, 2.786], [8.234, 7.564, 6.687], [5.417, 0.679, 2.756], [3.328, 4.236, 0.35], [7.878, 2.377, 9.905], [8.006, 7.076, 3.734], [5.679, 8.957, 2.598], [10.42, 10.406, 3.674], [4.028, 5.761, 2.403], [10.048, 3.546, 10.589], [2.289, 0.938, 2.772], [10.701, 8.011, 4.654], [4.406, 10.706, 5.974], [2.886, 5.506, 5.797], [9.552, 4.037, 7.746], [3.388, 8.474, 1.246], [0.75, 3.209, 6.739], [2.61, 3.284, 4.305], [1.066, 3.815, 1.92], [2.539, 4.161, 8.636], [1.708, 2.06, 9.779], [4.912, 3.377, 7.88], [10.656, 2.101, 4.692], [6.445, 4.818, 3.736], [5.509, 3.56, 10.283], [6.623, 10.585, 7.678], [9.084, 9.648, 8.297], [4.059, 6.327, 8.967], [7.206, 2.235, 7.398], [8.151, 2.781, 4.422], [4.758, 1.023, 8.822], [5.491, 5.369, 6.183], [0.545, 8.755, 2.282], [10.239, 1.501, 8.779], [1.558, 0.203, 5.42], [5.223, 2.906, 5.122], [8.953, 0.449, 6.365], [0.582, 5.222, 9.771], [8.283, 5.208, 5.905], [8.136, 9.671, 4.331], [1.168, 10.284, 8.37], [1.551, 6.429, 0.946], [7.937, 0.999, 2.485], [6.58, 0.826, 4.987], [0.132, 6.733, 7.211], [2.078, 10.401, 0.317], [5.009, 6.945, 4.333], [9.254, 4.051, 2.061]], "Ta": [[6.411, 2.417, 3.589], [3.931, 7.621, 2.914], [5.472, 9.961, 9.21], [1.662, 2.149, 5.477]]}}, "structure_relaxed_by_dft": {"cubic_cell_side_angstrom": 10.824, "positions_angstrom": {"Hf": [[6.853, 6.614, 5.359], [4.406, 4.787, 4.369], [7.899, 9.465, 6.427], [1.086, 6.53, 5.413], [9.651, 3.725, 5.63], [6.811, 3.668, 8.754], [8.772, 2.431, 0.873], [8.503, 8.747, 10.132], [9.421, 8.433, 3.067], [3.579, 10.67, 1.651], [1.291, 9.406, 4.167], [0.524, 0.459, 10.179], [3.971, 5.133, 7.446], [3.703, 2.595, 9.657], [2.658, 2.796, 2.16], [2.686, 10.284, 7.046], [7.933, 5.512, 2.439], [0.402, 3.392, 8.813], [8.978, 0.772, 4.35], [0.293, 8.415, 8.318], [8.989, 5.981, 7.766], [6.799, 10.362, 1.481], [5.275, 4.467, 1.175], [10.743, 5.058, 0.959], [1.404, 8.422, 0.568], [5.472, 9.994, 4.401], [2.463, 5.765, 10.05], [5.33, 1.562, 6.707], [8.368, 0.895, 8.448]], "O": [[2.967, 1.698, 6.828], [2.275, 7.397, 3.859], [9.58, 6.626, 1.758], [10.118, 1.009, 0.783], [6.641, 5.882, 1.036], [3.977, 9.284, 8.35], [6.182, 8.624, 5.722], [9.539, 7.263, 9.257], [5.155, 10.298, 0.243], [6.847, 3.159, 1.747], [1.753, 8.629, 6.301], [10.797, 5.05, 4.778], [3.715, 1.699, 0.703], [7.334, 5.516, 8.723], [7.625, 10.698, 10.294], [6.63, 8.439, 9.431], [3.459, 9.579, 3.643], [10.603, 9.281, 10.347], [1.715, 7.677, 9.453], [8.27, 9.0, 1.37], [4.61, 3.309, 2.769], [8.245, 7.536, 6.673], [5.408, 0.675, 2.751], [3.314, 4.221, 0.357], [7.849, 2.368, 9.872], [7.983, 7.056, 3.741], [5.642, 8.932, 2.579], [10.371, 10.35, 3.692], [3.989, 5.729, 2.418], [10.01, 3.545, 10.555], [2.291, 0.955, 2.78], [10.647, 7.959, 4.649], [4.409, 10.682, 5.955], [2.879, 5.49, 5.782], [9.51, 4.002, 7.736], [3.368, 8.454, 1.246], [0.748, 3.194, 6.71], [2.608, 3.305, 4.274], [1.05, 3.798, 1.891], [2.531, 4.152, 8.607], [1.703, 2.077, 9.801], [4.904, 3.362, 7.853], [10.629, 2.076, 4.669], [6.424, 4.788, 3.724], [5.495, 3.556, 10.243], [6.615, 10.57, 7.651], [9.078, 9.636, 8.271], [4.063, 6.3, 8.959], [7.202, 2.24, 7.359], [8.134, 2.783, 4.411], [4.751, 1.013, 8.793], [5.485, 5.344, 6.171], [0.545, 8.729, 2.29], [10.224, 1.501, 8.753], [1.57, 0.193, 5.399], [5.195, 2.894, 5.103], [8.93, 0.448, 6.344], [0.568, 5.214, 9.736], [8.267, 5.187, 5.901], [8.06, 9.659, 4.305], [1.188, 10.289, 8.375], [1.541, 6.416, 0.945], [7.906, 1.016, 2.473], [6.577, 0.835, 4.971], [0.153, 6.663, 7.198], [2.069, 10.383, 0.33], [5.009, 6.933, 4.323], [9.235, 4.046, 2.061]], "Ta": [[6.385, 2.42, 3.567], [3.922, 7.611, 2.913], [5.47, 9.923, 9.181], [1.655, 2.142, 5.43]]}}, "run_times": ["melt and quench on the learned potential PET-MAD-S 1.6 (with VASP's single points, to correct its pressure), 6 runs (97 to 101 atoms): 7,076 to 10,209 s each on 4 vCPUs (AMD EPYC).", "r²SCAN+rVV10 relaxation in VASP, 6 runs (97 to 101 atoms): 351 to 631 s each on 16 vCPUs (AMD EPYC).", "r²SCAN response to a field in VASP, 4 runs (97 to 101 atoms): 852 to 1,841 s each on 16 vCPUs (AMD EPYC, Intel Xeon).", "r²SCAN+rVV10 force constants in VASP, 4 runs (97 to 101 atoms): 572 to 919 s each on 16 vCPUs (AMD EPYC).", "r²SCAN+rVV10 elastic constants in VASP, 6 runs (97 to 101 atoms): 888 to 3,008 s each on 16 vCPUs (AMD EPYC).", "HSE06 levels in VASP, 4 runs (97 to 101 atoms): 273 to 450 s each on 16 vCPUs (AMD EPYC).", "r²SCAN optical spectrum in VASP, 4 runs (97 to 101 atoms): 475 to 1,013 s each on 16 vCPUs (AMD EPYC)."]}